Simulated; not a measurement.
{"formula": "BaB2Se6", "space_group": "Cmce", "property": "point defect", "of": {"defect": "Se vacancy", "site": ["Se", "16g", 0.208, 0.1853, 0.5921]}, "method": {"name": "HSE06 supercell at one k-point, with the atoms held where r²SCAN left them after a search in PBEsol, and corrected for its size", "program": "VASP 6.6.1, with our DFT code for the band gap and the permittivities, and pydefect 0.10.1 for the correction", "known_error": "Seven anion vacancies' levels were 0.5 eV from measured ones on average."}, "notes": ["The remaining notes are on the crystal's structure and ground state.", "The gap in r²SCAN is typically 20 to 30% too narrow, by our tests."], "caution": "Some of these results are doubtful; see the notes after them.", "values": {"host_band_gap_eV": 2.71, "stable_charges": null, "transition_levels": [{"charges": "+2/+1", "above_valence_band_eV": 0.1, "below_conduction_band_eV": 2.61}, {"charges": "+1/0", "above_valence_band_eV": 0.29, "below_conduction_band_eV": 2.42}, {"charges": "0/-2", "above_valence_band_eV": null, "below_conduction_band_eV": null}]}, "structure": {"cell": {"a": 11.398, "b": 7.715, "c": 10.515}, "sites": [["Ba", "4a", 0, 0, 0], ["B", "8d", 0.3867, 0, 0], ["Se", "8f", 0, 0.0993, 0.3634], ["Se", "16g", 0.208, 0.1853, 0.5921]], "relaxed_in": "r²SCAN", "starting_structure": "a measured one from the Crystallography Open Database"}, "ground_state": {"method": "r²SCAN", "program": "our DFT code", "energy_above_hull_meV_per_atom": 4, "magnetic_order": "none"}, "notes_on_the_results": {"notes": ["Charges from +2 to −2 were calculated, in a supercell of 54 atoms whose images lie 10.5 Å apart. There, at one mean-value k-point, away from Γ, VASP relaxed 16 defect structures with PBEsol, and then, with r²SCAN, the best at each charge that the defect held. A relaxation stops, often at its first step in the second functional, once it is predicted to gain under 4 meV more in the first or 8 meV in the second, and that gain is counted. One that runs out of steps may have up to 50 meV left. The size correction (after Kumagai and Oba) uses a static permittivity taken as 10.9 to 18.0 by axis. In our DFT code's perturbation theory with r²SCAN a polar vibration is too near zero in frequency to fix the permittivity, and that vibration is taken as real and very soft. Of two sites it is on the one that is lowest at a charge of 0, by 0.04 eV in PBEsol. Its other charges were started only there, and on another site its levels may differ.", "VASP then ran HSE06 on five of the defect's structures and on the perfect cell, with the atoms held. Those are the states that were stable in r²SCAN or might become so, and the hybrid hasn't tested any other charge. The valence-band top is the perfect cell's highest level, moved by r²SCAN's step from its k-point to the true top, and the gap of 2.7 eV is HSE06's by our DFT code.", "The study in r²SCAN has these doubts. At a charge of −2, but for the move of the conduction-band bottom to HSE06's, electrons are bound hardly more deeply than in the perfect crystal, if at all, and may lie on the host. So that charge isn't counted. Whether a charge more negative than 0 is stable isn't known, since that turns on an energy that this method can't give. The hybrid ran only on its structures, so a level beside a charge of −2 isn't settled here either.", "As the Fermi level rises through the gap, the defect's charge seems to go from +2 to +1, then 0, then −2. (+2/+1) lies 0.10 eV above the valence-band top and 2.61 eV below the conduction-band bottom. (+1/0) lies 0.29 eV above the valence-band top and 2.42 eV below the conduction-band bottom. (0/−2) isn't settled, and came out 1.95 eV above the valence-band top and 0.76 eV below the conduction-band bottom. It takes more than one electron at once, but there the charge −1 lies 0.06 eV higher, so near that a negative U isn't shown.", "Counting from the valence-band top, the study from r²SCAN's energies, in the same gap, has (+1/0) at 0.29 eV; (0/−2) at 1.84 eV. Not all of that study's levels are settled.", "At a charge of 0, its nearest B (at first 2.04 Å away) moves about 0.65 Å outwards, and its nearest Se (at first 2.38 Å away) moves about 0.5 Å inwards. At a charge of +1, with one unpaired electron and 68% of the atoms' spin on one Se, its nearest B (at first 2.04 Å away) moves about 0.6 Å outwards, and its nearest Se (at first 2.38 Å away) moves about 0.2 Å inwards. At a charge of −2, its nearest B (at first 2.04 Å away) moves about 0.65 Å outwards, and its nearest Se (at first 2.38 Å away) moves about 0.4 Å inwards. At a charge of +2, its nearest B (at first 2.04 Å away) moves about 0.55 Å outwards, and its nearest Se (at first 2.38 Å away) moves about 0.55 Å outwards, and two Se have formed a bond of 2.56 Å.", "That near the valence-band top, and at so high a charge, (+2/+1) may not lie in the gap at all, given the error of the correction for the cell's size.", "The charge +1 is stable by only 0.09 eV, which is within this method's error, so it may not be stable at all. HSE06 often makes so wide a gap too narrow, by a few tenths of an eV or, in the widest, by over 2 eV, so levels may lie further from one edge or both than is given, and one just inside the true gap may be missed."]}, "run_times": {"this_property": ["Our DFT code, r²SCAN single point, 2 runs (18 atoms): 11 s (24 k-points) and 25 s (96 k-points) on 4 vCPUs (AMD EPYC).", "Our DFT code, HSE06 single point with band energies (18 atoms, 24 k-points, bands at 3 k-points): 4.5 min on 16 vCPUs (AMD EPYC).", "Our DFT code, r²SCAN single point with band energies (18 atoms, 63 k-points, bands at 4 k-points): 19 s on 4 vCPUs (AMD EPYC).", "Our DFT code, r²SCAN DFPT Γ-point phonons, permittivity and Born charges with their ground state (18 atoms, 32 k-points, further k-points of its own for the field's response): 1.8 min on 16 vCPUs (AMD EPYC).", "Our DFT code, r²SCAN DFPT Γ-point phonons with their ground state (18 atoms, 144 k-points): 2.5 min on 16 vCPUs (AMD EPYC).", "pydefect, finite-size charge corrections, 20 runs: 2 s each on 4 vCPUs (Intel Xeon), summing to 40 s.", "Its runs, timed or not, include those on the perfect crystal, and the semilocal search for the defect's structures."]}}